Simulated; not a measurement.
{"formula": "AlVO4", "space_group": "C2/m", "property": "point defect", "of": {"defect": "interstitial V"}, "method": {"name": "DD-RSH-CAM supercell at one k-point, with the atoms held where r²SCAN left them after a search in PBEsol, and corrected for its size", "program": "VASP 6.6.1, with our DFT code for the band gap and the permittivities, and pydefect 0.10.1 for the correction"}, "notes": ["Charges from +5 to −1 were calculated, in a supercell of 96 atoms whose images lie 9.6 Å apart. There, at one mean-value k-point, away from Γ, VASP relaxed 31 defect structures with PBEsol, and then, with r²SCAN, the best at each charge that the defect held. A relaxation stops, often at its first step in the second functional, once it is predicted to gain under 4 meV more in the first or 8 meV in the second, and that gain is counted. One that runs out of steps may have up to 50 meV left. The size correction (after Kumagai and Oba) uses a static permittivity of 11 to 32 by axis.", "Only its likeliest places were calculated, so a lower one may have been missed. Only the nearest neighbours are listed, so longer bonds may be left out.", "The remaining notes are on the crystal's structure and ground state.", "In our tests on thirteen oxides of pentavalent V, the gap in r²SCAN was from 13% narrower than the measured one to 30% wider, and more often wider."], "caution": "Some of these results are doubtful; see the notes after them.", "structure": {"cell": {"a": 11.665, "b": 3.601, "c": 6.372, "beta": 107.87}, "sites": [["Al", "4i", 0.2053, 0, 0.3179], ["V", "4i", 0.1012, 0, 0.7386], ["O", "4i", 0.0515, 0, 0.3465], ["O", "4i", 0.1405, 0, 0.0088], ["O", "4i", 0.2616, 0, 0.6476], ["O", "4i", 0.3667, 0, 0.3027]], "relaxed_in": "r²SCAN", "starting_structure": "a calculated one from the Alexandria database"}, "values": {"host_band_gap_eV": 5.07, "stable_charges": [5, 4, 3, 1, 0], "further_charges_may_be_stable": true, "transition_levels": [{"charges": "+5/+4", "above_valence_band_eV": 0.25, "below_conduction_band_eV": 4.82}, {"charges": "+4/+3", "above_valence_band_eV": 0.79, "below_conduction_band_eV": 4.27}, {"charges": "+3/+1", "above_valence_band_eV": 1.76, "below_conduction_band_eV": 3.31}, {"charges": "+1/0", "above_valence_band_eV": 4.17, "below_conduction_band_eV": 0.89}]}, "ground_state": {"method": "r²SCAN", "program": "our DFT code", "energy_above_hull_meV_per_atom": 11, "magnetic_order": "none"}, "notes_on_the_results": {"notes": ["VASP then ran DD-RSH-CAM on eight of the defect's structures and on the perfect cell, with the atoms held. Those are the states that were stable in r²SCAN or might become so, with any other spin that lay lowest in PBEsol but that neither of the two could hold, and the hybrid hasn't tested any other charge. The valence-band top is the perfect cell's highest level, moved by r²SCAN's step from its k-point to the true top, and the gap of 5.1 eV is DD-RSH-CAM's by our DFT code. DD-RSH-CAM's share of exact exchange falls from 100% at short range to 21% at long range, which is the inverse of the crystal's electronic permittivity, and is half way between at 0.3 Å. Where a band edge is made of d levels whose shell isn't full, DD-RSH-CAM's gap can be far too wide: by 1 to 3 eV in the monoxides from MnO to NiO (Liu et al., 2020, J. Phys.: Condens. Matter 32, 015502). In our tests it is 0.7 eV too wide in TiO₂, whose shell is empty, and in LiCoO₂, whose cobalt has no moment, it is 6.5 eV where HSE06 gives 4.2.", "As the Fermi level rises through the gap, the defect's charge goes from +5 to +4, then +3, then +1, then 0. (+5/+4) lies 0.25 eV above the valence-band top and 4.82 eV below the conduction-band bottom. (+4/+3) lies 0.79 eV above the valence-band top and 4.27 eV below the conduction-band bottom. (+3/+1) lies 1.76 eV above the valence-band top and 3.31 eV below the conduction-band bottom. It takes more than one electron at once (negative U), and there the charge +2 lies 0.30 eV higher. (+1/0) lies 4.17 eV above the valence-band top and 0.89 eV below the conduction-band bottom. No negative state was found to be stable in the gap.", "Counting from the valence-band top, the study from r²SCAN's energies, in HSE06's gap of 3.9 eV, has (+5/+4) at 0.80 eV; (+4/+3) at 1.25 eV; (+3/+2) at 2.27 eV; (+2/+1) at 2.55 eV; (+1/0) at 3.06 eV. That puts (+5/+4) 3.07 eV, (+4/+3) 2.62 eV, (+3/+2) 1.60 eV, (+2/+1) 1.32 eV and (+1/0) 0.81 eV below HSE06's conduction-band bottom.", "At a charge of +3, with two unpaired electrons and 90% of the atoms' spin on one V, it has 7 O at 2.07 to 2.27 Å. At a charge of +4, with one unpaired electron and 76% of the atoms' spin on one V, it has 7 O at 1.93 to 2.27 Å. At a charge of +1, with four unpaired electrons and 96% of the atoms' spin on three V, it has 5 O at 1.95 to 2.12 Å. At a charge of +5, it has 5 O at 1.76 to 2.12 Å. At a charge of 0, with three unpaired electrons and 75% of the atoms' spin on two V, it has 5 O at 1.97 to 2.16 Å.", "At a charge of −1 the run of a structure that isn't among the stable ones in r²SCAN didn't finish soundly, and is left out.", "At a charge of +2, DD-RSH-CAM leaves a force of 2.7 eV/Å, net of any in the perfect cell, on an atom of a localised state that misses being stable by 0.30 eV, so that state might gain up to some tenths of an eV by relaxing.", "Where V has a partly filled d or f shell, its levels are less sure, since its structures and spins come from semilocal functionals, and a hybrid too can misplace such a shell. At a charge of −1 a state with four unpaired electrons lay lowest in PBEsol, but had some of its charge in a band. So the one that was kept, with no unpaired electrons, may be an excited state, and that charge more stable than it seems. That near the valence-band top, and at so high a charge, (+5/+4) may not lie in the gap at all, given the error of the correction for the cell's size. At a charge of +5 the correction for the cell's size is 3.0 eV. It takes the charge as a point, and hasn't been tested here at so high a charge, so what rests on that state is less sure than usual.", "The remaining notes are on the crystal's structure and ground state.", "The crystal lies 11 meV per atom above another structure of this formula, one from the Materials Project in space group P-1."], "on_the_method": {"known_error": "This sort of defect wasn't checked systematically, but donors' levels deeper than 0.1 eV were 0.4 eV from measured ones on average, and anion vacancies' 0.2 eV."}}, "run_times": {"this_property": ["Our DFT code, r²SCAN DFPT permittivity and Born charges with their ground state (12 atoms, 120 k-points, further k-points of its own for the field's response): 9 s on 16 vCPUs (AMD EPYC).", "Our DFT code, RPA@r²SCAN dielectric matrix at one q-point with its ground state (12 atoms, 6 k-points, 1,143 empty bands, 150 eV screening cutoff): 22 s on 16 vCPUs (Intel Xeon).", "Our DFT code, DD-RSH-CAM single point (12 atoms, 80 k-points): 48 s on 16 vCPUs (Intel Xeon).", "Our DFT code, DD-RSH-CAM's screened stand-in single point with band energies (12 atoms, 80 k-points, bands at 8 k-points): 83 s on 16 vCPUs (Intel Xeon).", "Our DFT code, r²SCAN single point (12 atoms, 80 k-points): 7 s on 4 vCPUs (Intel Xeon).", "Our DFT code, HSE06 single point with band energies (12 atoms, 80 k-points, bands at 8 k-points): 76 s on 16 vCPUs (Intel Xeon).", "Our DFT code, r²SCAN single point with band energies (12 atoms, 196 k-points, bands at 4 k-points): 13 s on 4 vCPUs (Intel Xeon).", "Our DFT code, r²SCAN DFPT Γ-point phonons, permittivity and Born charges with their ground state (12 atoms, 120 k-points, further k-points of its own for the field's response): 20 s on 16 vCPUs (AMD EPYC).", "pydefect, finite-size charge corrections, 40 runs: 2 to 4 s each on 4 vCPUs, summing to 1.8 min.", "Its runs, timed or not, include those on the perfect crystal, and the semilocal search for the defect's structures."]}}